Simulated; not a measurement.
{"formula": "GaAlO3", "space_group": "Pna2_1", "property": "second-order optical susceptibility", "method": {"name": "r²SCAN perturbation theory to third order, for the electrons at low frequency with the ions held", "program": "The DFT code, with our own scripts for the figures over directions", "known_error": "In our tests on 17 crystals with gaps over 1.5 eV in r²SCAN, a main entry was typically 15% from the one measured with infrared light and at worst 3 times it, in NaNO₂, and small entries were far rougher."}, "notes": ["The response has local fields but no excitons, and keeps r²SCAN's own gap, which is about 4.2 eV on its k-mesh, though a mesh can miss the band edges.", "d is half of χ⁽²⁾, in Voigt's notation with x, y and z along a, b and c. Symmetry, and Kleinman's at low frequency, gives the entries that aren't listed, and all change sign in the inverted crystal.", "A powder's d is Kurtz and Perry's root mean square over orientations, which ignores phase matching. The largest d is a size, without its sign.", "Miller's ratio is the powder's d over the cube of the mean linear susceptibility.", "The remaining notes are on the crystal's structure and ground state.", "The gap in r²SCAN is typically 20 to 30% too narrow, by our tests."], "values": {"powder_d_pm_per_V": 0.32, "largest_d_with_pump_and_harmonic_polarised_alike_pm_per_V": 0.67, "light_polarised_for_that_d": "along c", "d_pm_per_V": {"d33": -0.67, "d32": 0.31, "d31": -0.09}, "refractive_indices_for_light_polarised": {"along a": 1.864, "along b": 1.858, "along c": 1.833}, "miller_ratio_pm_per_V": 0.022}, "structure": {"cell": {"a": 4.94, "b": 8.513, "c": 9.063}, "sites": [["Ga", "4a", 0.1811, 0.1495, 0], ["Ga", "4a", 0.1848, 0.8421, 0.1862], ["Al", "4a", 0.1787, 0.4659, 0.2016], ["Al", "4a", 0.1888, 0.1576, 0.4093], ["O", "4a", 0.0175, 0.6793, 0.0592], ["O", "4a", 0.0301, 0.3359, 0.0597], ["O", "4a", 0.0372, 0.0126, 0.5605], ["O", "4a", 0.1491, 0.8308, 0.8223], ["O", "4a", 0.1511, 0.5073, 0.7909], ["O", "4a", 0.1685, 0.155, 0.7954]], "relaxed_in": "r²SCAN", "starting_structure": "a calculated one from the Materials Project"}, "ground_state": {"method": "r²SCAN", "program": "dft", "energy_above_hull_meV_per_atom": 30, "magnetic_order": "none"}, "run_times": {"this_property": ["r²SCAN DFPT Raman tensors and χ⁽²⁾ with their ground state (40 atoms, 16 k-points, 45-point k-mesh for the density and further k-points of its own for the field's response): 4.5 min on 16 vCPUs (AMD EPYC)."]}}